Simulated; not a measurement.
{"formula": "Tl3Bi2CrTe6", "space_group": "C2/m", "property": "relaxed structure and formation energy", "method": {"name": "r²SCAN+rVV10", "program": "dft"}, "notes": ["A learned potential took the relaxation's first steps, and DFT finished it. No distortion of lower symmetry was looked for, except any that an order of spins or orbitals brings, so the crystal may be unstable against one.", "The hull is built from a list of measured and predicted phases of these elements, in the same method. Most of those were relaxed by a learned potential and then loosely by DFT, which in a few left the potential's cell as it was.", "In our tests the cohesive energies of 22 transition metals missed by 0.4 eV per atom on average, and a compound carries its elements' errors in proportion.", "Without spin–orbit coupling, which lowers free atoms of Tl, Pb, Bi and Po, the cohesive energy is too high.", "A label such as Tl1 counts that element's sites, in the structure's order.", "Our list of phases has no other structure of this formula, so none was compared.", "r²SCAN+rVV10 can give a metal moments that are too large, or that the real one lacks, and can choose the wrong order."], "caution": "Some of these results are doubtful; see the notes after them.", "values": {"formation_energy_eV_per_atom": -0.349, "energy_above_hull_meV_per_atom": 25, "cohesive_energy_eV_per_atom": 2.93, "band_gap_eV": 0.0, "states_at_fermi_level_per_eV_per_atom": 0.03, "unenhanced_sommerfeld_coefficient_mJ_per_K2_per_mol_of_atoms": 0.06, "density_g_per_cm3": 7.85, "volume_Å3_per_atom": 32.59, "magnetic_order": "ferromagnetic", "kind_of_order_is_decided_in_this_method": false, "net_moment_μB_per_formula_unit": 3.01, "formation_energy_with_spin_orbit_eV_per_atom": -0.283, "band_gap_with_spin_orbit_eV": 0.0, "states_at_fermi_level_with_spin_orbit_per_eV_per_atom": 0.06, "dimensions_of_bonding": 3, "is_polar": false, "nearest_neighbours_Å": {"Cr–Te": 2.81, "Bi–Te": 3.12, "Tl–Te": 3.34}, "neighbours": {"Tl1": "6 Te (4 at 3.34 and 2 at 3.55 Å) [TlTe₆ octahedron, angles 72 to 108°]", "Tl2": "6 Te (2 at 3.34, 2 at 3.40 and 2 at 3.50 Å) [TlTe₆ octahedron, angles 72 to 104°]", "Bi": "6 Te (2 at 3.12, 2 at 3.13 and 2 at 3.14 Å) [BiTe₆ octahedron, angles 79 to 95°]", "Cr": "6 Te (4 at 2.81 and 2 at 2.84 Å) [CrTe₆ octahedron]", "Te1": "1 Cr at 2.84 Å, 2 Bi at 3.14 Å and 3 Tl (2 at 3.40 and 1 at 3.55 Å)", "Te2": "1 Cr at 2.81 Å, 2 Bi at 3.12 and 3.13 Å and 3 Tl (2 at 3.34 and 1 at 3.50 Å)"}, "lowest_mixture_of_other_formulas": [{"formula": "TlBiTe2", "space_group": "R-3m", "share_of_atoms": 0.667, "formation_energy_eV_per_atom": -0.345, "structure_is_from": "the Materials Project"}, {"formula": "TlCrTe2", "space_group": "P-3m1", "share_of_atoms": 0.333, "formation_energy_eV_per_atom": -0.432, "structure_is_from": "the Materials Project"}], "energy_above_that_mixture_meV_per_atom": 25}, "structure": {"cell": {"a": 7.582, "b": 13.097, "c": 8.266, "beta": 107.62}, "sites": [["Tl", "2a", 0, 0, 0], ["Tl", "4g", 0, 0.3207, 0], ["Bi", "4h", 0, 0.1651, 0.5], ["Cr", "2d", 0, 0.5, 0.5], ["Te", "4i", 0.2712, 0, 0.7165], ["Te", "8j", 0.2186, 0.3493, 0.7079]], "relaxed_in": "r²SCAN+rVV10", "before_relaxation": {"source": "a calculated one from the Alexandria database", "space_group": "C2/m", "cell": {"a": 7.654, "b": 13.246, "c": 8.38, "beta": 107.65}, "sites": [["Tl", "2a", 0, 0, 0], ["Tl", "4g", 0, 0.3223, 0], ["Bi", "4h", 0, 0.1655, 0.5], ["Cr", "2d", 0, 0.5, 0.5], ["Te", "4i", 0.2727, 0, 0.7107], ["Te", "8j", 0.2163, 0.3508, 0.7047]]}}, "notes_on_the_results": {"notes": ["The values with spin–orbit coupling rest on a further run, with no atom moved and the spins started along c. All the others leave it out. In our tests on four compounds of Pb, formation energies lay 0.12 eV per atom below measured enthalpies on average without the coupling, and 0.03 below with it. The coupling's change in the states at the Fermi level is only rough, above all near a band's edge, since its tetrahedra aren't corrected for the bands' curvature. The states vary steeply with energy near the Fermi level, so their average can be far from the density at that level itself.", "The states at the Fermi level are averaged over about 0.1 eV. Its bands overlap so little that this average may be what gives it most of them, so they and the Sommerfeld coefficient are only rough.", "Through its 6 Te, each Tl shares edges with 6 Tl, 4 Bi and 2 Cr, and corners with 4 Bi and 2 Cr. Through its 6 Te, Bi shares edges with 6 Tl, 3 Bi and 3 Cr, and corners with 6 Tl. Through its 6 Te, Cr shares edges with 6 Tl and 6 Bi, and corners with 6 Tl.", "The formation energy is relative to hcp Tl, rhombohedral Bi, antiferromagnetic bcc Cr and trigonal Te.", "The magnetic order is undecided, since the lowest states are too close to rank with confidence.", "It has no gap, as the valence and conduction bands overlap, by at least 0.04 eV.", "With spin–orbit coupling it has no gap, as the valence and conduction bands, of both spins together, overlap by at least 0.21 eV. Without it there is none, as they overlap by at least 0.04 eV. The two overlaps come from different k-points, so a change in them needn't all be the coupling's.", "Its bands, in r²SCAN+rVV10, touch or overlap only slightly, and that functional can close a real gap."], "on_the_method": {"known_error": "On compounds with a large volume per atom in our tests, it missed measured formation enthalpies by 0.06 eV per atom and volumes by 1.7% on average. Its competing phases and elements may have used any of our builds. Put on one zero, their energies agreed within 0.13 meV per atom in nine of ten, but about one magnetic run in fifty ended in another state."}}, "run_times": {"relaxation_and_ground_state": ["The learned potential PET-OMat, first guess at the structure, which DFT may not use (12 atoms): 10 s on 4 vCPUs (AMD EPYC).", "r²SCAN+rVV10 single point (12 atoms, 3×3×3 k-mesh, spin-polarised): 20 s on 4 vCPUs (Intel Xeon).", "r²SCAN+rVV10 single point, 12 runs (spin-polarised): from 14 s (12 atoms, 144 k-points, light settings) to 49 s (24 atoms, 81 k-points, light settings) on 16 vCPUs (Intel Xeon), summing to 6.1 min.", "r²SCAN+rVV10 relaxation, 4 runs (spin-polarised): from 18 s (12 atoms, 48 k-points, 8 steps) to 2.2 min (24 atoms, 147 k-points, 4 steps) on 16 vCPUs, summing to 4.6 min.", "r²SCAN+rVV10 single point with band energies, 5 runs (12 atoms, 294 k-points, spin-polarised): from 32 s (bands at 17 k-points) to 76 s (bands at 56 k-points) on 16 vCPUs (Intel Xeon), summing to 4.7 min.", "r²SCAN+rVV10 single point with density of states (12 atoms, 48 k-points, 384-point k-mesh for the density of states, spin-polarised): 52 s on 16 vCPUs (Intel Xeon).", "r²SCAN+rVV10+SOC single point with density of states (12 atoms, 48 k-points, 384-point k-mesh for the density of states): 2.1 min on 16 vCPUs (Intel Xeon).", "r²SCAN+rVV10+SOC single point with band energies (12 atoms, 48 k-points, bands at 15 k-points): 56 s on 16 vCPUs (Intel Xeon).", "Together these used 5.2 vCPU-hours."]}}